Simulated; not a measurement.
{"film": "amorphous Hf₂Si₂O₅N₂", "guest": "Sb", "method": "Plane-wave PAW DFT in our DFT code, at Γ, in fixed periodic cells with one added atom of the guest. Many starts were proposed by a learned potential, and r²SCAN found every structure here, with a cutoff of 330 eV, coarse grids and a held total spin. Energies are single points at those structures, with a free spin and the program's search for lower electronic states, in r²SCAN, r²SCAN+rVV10 and PBEsol at 570 eV, and in HSE06 and DD-PBE0 at 510 eV. (The cutoffs are smooth, and the program's warnings quote their upper ends, 10% higher.) Another method may prefer another site, spin or path than r²SCAN's. DD-PBE0 is PBE0 with 1/ε∞ of exact exchange, here 0.27. A full shell with a wide gap was tested for a magnetic state only in r²SCAN. There is no spin–orbit coupling, and no thermal or zero-point term. A cell's highest filled and lowest empty Kohn–Sham levels are given where they lie at the guest, shifted for its images, which can put them outside the gap.", "cells": "The film is modelled by 6 periodic cells, with no surface, which were chosen from 12 for a low energy, a wide gap and few dangling bonds. First the learned potential PET-MAD-S 1.6 quenched them from the melt at a median rate of about 70 K/ps, with springs to keep hot anions from pairing. r²SCAN, in an earlier build of our DFT code, then aged each by keeping whichever of over 100 local disturbances lowered it, and r²SCAN+rVV10 relaxed it to zero stress. This record uses 2 of them.", "check_against_measurements": "We found no measured energy of solution or charge level to check these against. Ten ions' bonds in silica, two silicate glasses and As₂Se₃ were a mean of 3.7% from those in X-ray absorption, and mostly too long, which missed our mark of 3%. The measured ions have compensating charges nearby, which these lack, and six are in a glass of another composition.", "known_errors": "Cells scatter by a median 0.14 eV, and in 10 trials another seed's first search moved the stablest energy by a mean of 0.15 eV (each about 6% of a typical one), and at worst by 0.65 eV. In cells four times as large, 9 energies at charge +1 moved by a mean of 0.02 eV (about 1%), 16 at +2 by 0.10 eV (2%), and 10 at higher charges by 0.25 eV (5%), and at worst by 0.53 eV. About a tenth of charged sites have a potential that is centred away from the guest, and can be further off. VASP's r²SCAN, at the same structures, differed from 21 energies of solution by a mean of 0.04 eV (1.5%). A search twice as hard found a site over 0.1 eV lower for 16 of 81 charges, and ended that much higher for 3. Real films have rarer and deeper sites, and other defects, than a few small cells do, and their density may differ.", "film_alone": {"atoms_in_a_cell": {"Hf": 20, "N": 20, "O": 50, "Si": 20}, "density_g_per_cm3": 6.31, "r²SCAN_permittivity_at_Γ_as_a_median_of_three_cells": {"static": 11.9, "optical": 3.76}, "gap_at_Γ_eV": {"r²SCAN": 3.48, "r²SCAN+rVV10": 3.44, "PBEsol": 3.03, "HSE06": 4.38, "DD-PBE0": 5.3}}, "definitions": "An energy of solution is that of moving one atom from its own crystal (rhombohedral Sb, relaxed in each semilocal method on a dense mesh), or from the vacuum, to the lowest site found in a cell. Any electrons go to or from the middle of that method's gap. A real contact sets another Fermi level, and each eV higher adds the charge × 1 eV, so a negative energy needn't mean that the metal dissolves. A charge is the whole cell's, and needn't be the guest's oxidation state. Its images are corrected by Kumagai and Oba's scheme. Charges from −1 to +5 were tried. A learned potential relaxed over 100 starts in a cell, in its voids and its bonds, and at each charge r²SCAN relaxed the lowest few and some others. The guest replaces no atom, so a slow reaction with the film could end lower. A charge has values only if r²SCAN leaves no loose electron, hole or spin in the film in at least half of the cells, though the film's own bonds may take up or give a pair of electrons. A level under 0 or over the gap lies in a band. Two of the film's atoms count as bonded up to 0.33 Å over their covalent radii's sum, unless both are Si, Ge, B or P and they share two or more N, O or C neighbours. A bond is listed as broken or made only if their distance also changes by over 0.5 Å, and a metal's contacts with metals, Si or Ge aren't listed.", "stablest_charge_at_mid-gap": {"r²SCAN": "+1", "r²SCAN+rVV10": "+1", "PBEsol": "+1", "HSE06": "+1", "DD-PBE0": "+1"}, "its_mean_energy_of_solution_eV": {"from_its_crystal": {"r²SCAN": 1.9, "r²SCAN+rVV10": 1.58, "PBEsol": 1.68}, "from_the_free_atom": {"r²SCAN": -0.64, "r²SCAN+rVV10": -1.21, "PBEsol": -1.42, "HSE06": -0.59, "DD-PBE0": -0.65}}, "references'_moments_μB": {"the_free_atom": 3.0}, "mean_charge_levels_over_the_valence_edge_eV": {"r²SCAN": {"+5/+3": -0.44, "+3/+1": 1.35, "+1/−1": 2.11}, "r²SCAN+rVV10": {"+5/+3": -0.44, "+3/+1": 1.33, "+1/−1": 2.09}, "PBEsol": {"+5/+3": -0.58, "+3/+1": 1.21, "+1/−1": 1.96}, "HSE06": {"+5/+3": 0.17, "+3/+1": 1.96, "+1/−1": 2.78}, "DD-PBE0": {"+5/+3": 0.65, "+3/+1": 2.43, "+1/−1": 3.27}}, "methods_agree_on": {"the_stablest_charge": true, "the_sign_from_its_crystal": true, "the_sign_from_the_free_atom": true}, "by_charge": {"−1": {"mean_from_its_crystal_eV": {"r²SCAN": 2.65, "r²SCAN+rVV10": 2.33, "PBEsol": 2.58}, "mean_from_the_free_atom_eV": {"r²SCAN": 0.11, "r²SCAN+rVV10": -0.46, "PBEsol": -0.52, "HSE06": 0.59, "DD-PBE0": 0.59}, "r²SCAN_lowest_sites": {"cell 1": {"from_its_crystal_eV": 2.89, "charge_correction_in_that_eV": 0.12, "film's_bonds_changed": {"broken": {"Hf–O": 6, "Hf–N": 1, "Si–O": 2}, "made": {"Hf–O": 6, "Hf–N": 2, "Si–O": 2}}, "neighbours_Å": "N 2.35, Si 2.57", "guest's_Bader_charge_e": 0.08, "cell's_moment_μB": 0, "highest_filled_level": {"over_the_film's_valence_edge_eV": 1.85, "share_on_the_guest": 0.53}, "atoms_within_3.6_Å_of_the_guest_xyz": "N 1.45 -0.55 1.77; Si -1.97 1.30 1.02; O 2.50 -0.85 -1.07; Si 0.77 0.27 3.09; N -1.76 -0.67 -2.60; N -2.54 2.05 -0.41; O 2.12 2.46 0.53; O -0.77 -2.82 1.60; O -0.75 -0.24 3.24; Hf 3.34 -0.28 0.79; O 1.16 -3.25 -0.17; O -0.23 3.51 -0.10; Hf 2.66 1.14 -2.03; Hf 1.71 -2.43 -1.98"}, "cell 2": {"from_its_crystal_eV": 2.4, "charge_correction_in_that_eV": 0.16, "film's_bonds_changed": "none", "neighbours_Å": "N 2.25, Hf 3.01", "guest's_Bader_charge_e": -0.38, "cell's_moment_μB": 0, "highest_filled_level": {"over_the_film's_valence_edge_eV": 2.33, "share_on_the_guest": 0.58}, "atoms_within_3.6_Å_of_the_guest_xyz": "N -0.10 -0.27 2.23; Hf -1.44 -2.03 1.57; Hf -1.22 2.74 -0.16; Hf -1.68 1.10 2.57; Si 1.47 -0.46 2.89; O 0.04 -3.23 0.91; O -0.52 2.77 1.89; O -2.83 -0.47 1.87; O -2.78 1.99 1.00; O 0.69 3.49 -0.23; O 2.77 0.41 -2.21"}}}, "0": {"mean_from_its_crystal_eV": {"r²SCAN": 2.29, "r²SCAN+rVV10": 1.96, "PBEsol": 2.29}, "mean_from_the_free_atom_eV": {"r²SCAN": -0.25, "r²SCAN+rVV10": -0.83, "PBEsol": -0.81, "HSE06": 0.13, "DD-PBE0": 0.11}, "r²SCAN_lowest_sites": {"cell 1": {"from_its_crystal_eV": 2.97, "film's_bonds_changed": {"broken": {"Hf–O": 6, "Hf–N": 3, "Si–O": 2}, "made": {"Hf–O": 6, "Hf–N": 2, "Si–O": 2}}, "neighbours_Å": "N 2.37, Si 2.60", "guest's_Bader_charge_e": 0.49, "cell's_moment_μB": 1.0, "guest's_Hirshfeld_moment_μB": 0.64, "highest_filled_level": {"over_the_film's_valence_edge_eV": 0.66, "share_on_the_guest": 0.51}, "lowest_empty_level": {"over_the_film's_valence_edge_eV": 1.96, "share_on_the_guest": 0.54}, "atoms_within_3.6_Å_of_the_guest_xyz": "N -1.18 -0.42 -2.02; Si -1.75 1.51 1.19; N 1.95 -0.50 2.17; O 2.79 -0.64 -0.85; O -0.38 -2.60 1.78; N -2.31 2.28 -0.21; Si -1.54 -2.14 -1.98; N -1.96 -2.64 -0.43; O 1.52 -3.03 0.07; Si -0.15 -0.13 -3.41; Hf -2.08 1.61 -2.24; O 2.29 2.51 0.70; O 1.31 -0.87 -3.09; O -0.40 -0.15 3.44; Si 1.13 0.36 3.33; O -0.01 -2.95 -2.01; Hf 2.12 -2.28 -1.76"}, "cell 2": {"from_its_crystal_eV": 1.62, "film's_bonds_changed": "none", "neighbours_Å": "N 2.22, Hf 3.08", "guest's_Bader_charge_e": 0.1, "cell's_moment_μB": 1.0, "guest's_Hirshfeld_moment_μB": 0.69, "highest_filled_level": {"over_the_film's_valence_edge_eV": 1.59, "share_on_the_guest": 0.54}, "lowest_empty_level": {"over_the_film's_valence_edge_eV": 2.59, "share_on_the_guest": 0.6}, "atoms_within_3.6_Å_of_the_guest_xyz": "N -0.25 -0.34 2.18; Hf -1.39 2.75 -0.09; Hf -1.60 -2.13 1.77; Si 1.30 -0.53 2.94; O 2.60 0.37 -2.09; O -0.10 -3.21 0.98; O -0.66 2.66 1.96; Hf -1.84 1.08 2.68; O 0.54 3.41 -0.15; O -2.90 -0.54 1.93"}}}, "+1": {"mean_from_its_crystal_eV": {"r²SCAN": 1.9, "r²SCAN+rVV10": 1.58, "PBEsol": 1.68}, "mean_from_the_free_atom_eV": {"r²SCAN": -0.64, "r²SCAN+rVV10": -1.21, "PBEsol": -1.42, "HSE06": -0.59, "DD-PBE0": -0.65}, "r²SCAN_lowest_sites": {"cell 1": {"from_its_crystal_eV": 2.36, "charge_correction_in_that_eV": 0.08, "film's_bonds_changed": {"broken": {"Hf–N": 3, "Hf–O": 2}, "made": {"Hf–N": 3, "Hf–O": 1}}, "neighbours_Å": "N 2.09, N 2.31, O 2.63, Hf 3.00, Hf 3.04", "guest's_Bader_charge_e": 0.73, "cell's_moment_μB": 0, "highest_filled_level": {"over_the_film's_valence_edge_eV": 0.89, "share_on_the_guest": 0.46}, "atoms_within_3.6_Å_of_the_guest_xyz": "N -0.23 1.71 1.18; N -2.06 -0.54 0.90; O 1.34 1.95 -1.14; O -0.19 -2.53 -1.18; Hf 0.16 1.34 -2.68; O -1.19 2.43 -1.35; Hf 2.90 0.13 0.90; O 0.24 -2.48 2.09; O 1.43 -0.21 -2.92; O 3.10 -0.67 -0.77; Hf -1.98 0.98 2.41; Si 0.81 2.05 2.54; Si -3.32 -0.79 -0.27; O -2.65 -1.71 -1.55; O -1.88 0.85 -2.85"}, "cell 2": {"from_its_crystal_eV": 1.43, "charge_correction_in_that_eV": 0.08, "film's_bonds_changed": {"broken": {"Hf–O": 2}, "made": {"Hf–O": 2}}, "neighbours_Å": "O 2.09, O 2.13, O 2.33, Hf 2.89", "guest's_Bader_charge_e": 0.85, "cell's_moment_μB": 0, "highest_filled_level": {"over_the_film's_valence_edge_eV": 0.87, "share_on_the_guest": 0.47}, "atoms_within_3.6_Å_of_the_guest_xyz": "O 1.35 1.44 0.70; O -0.80 1.92 -0.43; O 1.72 -1.33 0.84; Hf 2.40 -0.67 -1.46; O -1.12 1.56 2.18; O -2.79 0.44 -1.19; Hf 0.34 -2.76 1.46; Si -2.12 1.91 -1.36; Hf -0.02 2.99 1.41; O 1.11 -0.46 -3.33; N -1.63 -1.08 -2.95"}}}, "+2": {"mean_from_its_crystal_eV": {"r²SCAN": 2.31, "r²SCAN+rVV10": 1.98, "PBEsol": 2.02}, "mean_from_the_free_atom_eV": {"r²SCAN": -0.23, "r²SCAN+rVV10": -0.81, "PBEsol": -1.08, "HSE06": -0.3, "DD-PBE0": -0.38}, "r²SCAN_lowest_sites": {"cell 1": {"from_its_crystal_eV": 2.93, "charge_correction_in_that_eV": 0.31, "film's_bonds_changed": {"broken": {"Hf–N": 1, "Si–N": 1, "Si–O": 1}, "made": {"Hf–O": 1, "Si–N": 1, "Si–O": 1}}, "neighbours_Å": "N 2.10, O 2.12, O 2.48", "guest's_Bader_charge_e": 1.31, "cell's_moment_μB": 1.0, "guest's_Hirshfeld_moment_μB": 0.64, "highest_filled_level": {"over_the_film's_valence_edge_eV": 1.05, "share_on_the_guest": 0.56}, "lowest_empty_level": {"over_the_film's_valence_edge_eV": 2.54, "share_on_the_guest": 0.5}, "atoms_within_3.6_Å_of_the_guest_xyz": "N 0.01 -1.94 -0.79; O 1.45 -0.17 1.53; O -0.13 2.16 1.21; O 0.58 -0.26 -2.72; N -2.64 1.08 -0.35; Si 0.75 -1.83 -2.28; O -0.67 2.07 -2.09; Si 1.19 -1.62 2.40; O -2.73 -1.60 0.38; Hf 1.49 1.95 2.27; Si -2.27 1.60 -1.92; O -0.29 -1.25 3.13; Si 0.18 1.20 -3.19; Hf -1.56 -3.07 -0.34; Hf -2.12 2.39 1.36"}, "cell 2": {"from_its_crystal_eV": 1.69, "charge_correction_in_that_eV": 0.4, "film's_bonds_changed": {"broken": {"Hf–O": 3}, "made": {"Hf–O": 2}}, "neighbours_Å": "O 2.00, O 2.10, O 2.33, O 2.34, Hf 3.18", "guest's_Bader_charge_e": 1.39, "cell's_moment_μB": 1.0, "guest's_Hirshfeld_moment_μB": 0.48, "highest_filled_level": {"over_the_film's_valence_edge_eV": 0.66, "share_on_the_guest": 0.43}, "lowest_empty_level": {"over_the_film's_valence_edge_eV": 1.96, "share_on_the_guest": 0.43}, "atoms_within_3.6_Å_of_the_guest_xyz": "O 1.33 1.38 0.59; O -0.71 1.85 -0.70; O -1.05 1.15 1.74; O 1.50 -1.31 1.24; O -2.77 0.37 -1.30; Si -2.09 1.82 -1.55; Hf 2.51 -0.74 -1.81; Hf -0.02 2.95 1.27; Hf 0.42 -2.98 1.36; O 3.55 -0.01 -0.26"}}}, "+3": {"mean_from_its_crystal_eV": {"r²SCAN": 2.69, "r²SCAN+rVV10": 2.36, "PBEsol": 2.29}, "mean_from_the_free_atom_eV": {"r²SCAN": 0.15, "r²SCAN+rVV10": -0.43, "PBEsol": -0.81, "HSE06": -0.14, "DD-PBE0": -0.22}, "r²SCAN_lowest_sites": {"cell 1": {"from_its_crystal_eV": 3.39, "charge_correction_in_that_eV": 0.95, "film's_bonds_changed": {"broken": {"Si–N": 1, "Si–O": 1}, "made": {"Hf–O": 1, "Si–N": 1, "Si–O": 1}}, "neighbours_Å": "O 2.01, N 2.06, O 2.13, O 2.64", "guest's_Bader_charge_e": 1.89, "cell's_moment_μB": 0, "lowest_empty_level": {"over_the_film's_valence_edge_eV": 2.08, "share_on_the_guest": 0.39}, "atoms_within_3.6_Å_of_the_guest_xyz": "O 0.63 -0.57 1.82; N -0.83 -1.83 -0.46; O -0.91 1.40 1.33; O -0.17 -0.58 -2.57; O -1.45 1.62 -1.77; Si -0.12 -2.11 -1.99; Si -0.65 0.87 -2.98; Hf 0.65 1.65 2.65; Si 0.27 -2.00 2.66; N -3.40 0.66 -0.07; O 3.42 0.50 0.53; O 1.72 2.80 1.37; O 2.39 -2.37 1.22"}, "cell 2": {"from_its_crystal_eV": 1.99, "charge_correction_in_that_eV": 1.14, "film's_bonds_changed": {"broken": {"Hf–O": 4, "Si–N": 1}, "made": {"Hf–O": 1, "Si–O": 1}}, "neighbours_Å": "N 2.10, N 2.19, N 2.26, O 2.65", "guest's_Bader_charge_e": 1.71, "cell's_moment_μB": 0, "atoms_within_3.6_Å_of_the_guest_xyz": "N 1.69 -0.82 0.94; N -1.47 -0.69 1.47; N 1.12 1.84 0.69; O -1.68 1.94 0.64; Si -0.50 -0.99 2.87; O 0.41 0.34 3.08; Si 3.08 -0.56 -0.02; Si 1.20 1.59 2.46; Si 1.65 -2.44 1.61; O 1.49 0.20 -3.01; O 3.28 0.96 -0.64; Si 2.58 2.35 -0.12; O -1.16 -3.33 0.00; N 2.86 -1.53 -1.41; O -0.76 3.21 -1.32"}}}, "+4": {"mean_from_its_crystal_eV": {"r²SCAN": 4.94, "r²SCAN+rVV10": 4.58, "PBEsol": 4.55}, "mean_from_the_free_atom_eV": {"r²SCAN": 2.4, "r²SCAN+rVV10": 1.79, "PBEsol": 1.45, "HSE06": 2.1, "DD-PBE0": 2.01}, "r²SCAN_lowest_sites": {"cell 1": {"from_its_crystal_eV": 5.5, "charge_correction_in_that_eV": 1.67, "film's_bonds_changed": {"broken": {"Si–N": 1, "Si–O": 1}, "made": {"Hf–O": 1, "Si–N": 1, "Si–O": 1}}, "neighbours_Å": "O 2.01, N 2.05, O 2.15, O 2.63", "guest's_Bader_charge_e": 1.89, "cell's_moment_μB": 1.0, "atoms_within_3.6_Å_of_the_guest_xyz": "O 0.55 -0.55 1.85; N -0.90 -1.79 -0.44; O -1.01 1.38 1.31; O -0.21 -0.56 -2.56; O -1.55 1.55 -1.70; Si -0.21 -2.09 -1.98; Si -0.72 0.88 -2.94; Hf 0.53 1.65 2.67; Si 0.16 -1.97 2.70; O 3.37 0.58 0.57; O 2.33 -2.35 1.19; O 1.60 2.86 1.45"}, "cell 2": {"from_its_crystal_eV": 4.37, "charge_correction_in_that_eV": 2.03, "film's_bonds_changed": {"broken": {"Hf–O": 4, "Si–N": 1}, "made": {"Hf–O": 1, "Si–O": 1}}, "neighbours_Å": "N 2.18, O 2.23, N 2.25, N 2.29", "guest's_Bader_charge_e": 1.79, "cell's_moment_μB": 1.0, "guest's_Hirshfeld_moment_μB": 0.01, "lowest_empty_level": {"over_the_film's_valence_edge_eV": -0.49, "share_on_the_guest": 0.02}, "atoms_within_3.6_Å_of_the_guest_xyz": "N -1.32 -0.91 1.48; O -1.39 1.63 0.63; N 1.36 1.65 0.70; N 1.84 -1.09 0.81; O 0.67 0.09 2.96; Si -0.31 -1.21 2.84; Si 1.41 1.43 2.46; O -0.55 3.00 -1.29; Si 3.31 -0.73 -0.04; O 1.68 0.02 -3.01; Hf -0.15 3.39 0.68; Hf -2.99 0.53 1.74; Si 2.80 2.16 -0.13"}}}, "+5": {"mean_from_its_crystal_eV": {"r²SCAN": 7.05, "r²SCAN+rVV10": 6.68, "PBEsol": 6.47}, "mean_from_the_free_atom_eV": {"r²SCAN": 4.51, "r²SCAN+rVV10": 3.89, "PBEsol": 3.37, "HSE06": 3.91, "DD-PBE0": 3.78}, "r²SCAN_lowest_sites": {"cell 1": {"from_its_crystal_eV": 7.57, "charge_correction_in_that_eV": 2.71, "film's_bonds_changed": {"broken": {"Hf–O": 4, "Hf–N": 1}, "made": {"Hf–O": 5, "Hf–N": 1}}, "neighbours_Å": "O 1.91, N 1.95, O 1.97, N 2.01", "guest's_Bader_charge_e": 2.7, "cell's_moment_μB": 0, "lowest_empty_level": {"over_the_film's_valence_edge_eV": 0.51, "share_on_the_guest": 0.28}, "atoms_within_3.6_Å_of_the_guest_xyz": "O 1.10 -1.30 0.85; N 0.73 1.81 -0.04; O -1.53 -0.18 1.22; N -0.97 -0.09 -1.75; O 0.08 -2.57 -1.39; Si -1.34 -1.86 -1.92; O 1.52 0.92 2.41; Si -0.13 2.98 0.88; O -1.14 2.25 1.95; O 2.26 -1.02 -2.09; Si -0.72 1.38 -2.87; O -2.65 1.74 -0.86; Si -2.18 0.99 2.28; Hf -3.29 -0.08 -0.38; Hf 2.75 1.67 0.88; N -2.60 -2.10 -0.85; O 0.96 1.12 -3.14; O 3.02 1.33 -1.13"}, "cell 2": {"from_its_crystal_eV": 6.53, "charge_correction_in_that_eV": 2.6, "film's_bonds_changed": {"broken": {"Hf–O": 4, "Hf–N": 1, "Si–N": 1}, "made": {"Hf–O": 3, "Si–N": 1}}, "neighbours_Å": "O 1.92, N 1.94, O 1.95, N 1.96, O 2.48", "guest's_Bader_charge_e": 2.75, "cell's_moment_μB": 0, "lowest_empty_level": {"over_the_film's_valence_edge_eV": 1.2, "share_on_the_guest": 0.27}, "atoms_within_3.6_Å_of_the_guest_xyz": "O 0.10 -1.21 -1.49; N 1.47 -0.71 1.06; O -1.85 0.61 -0.10; N 0.40 1.91 -0.14; O -1.56 -1.56 1.13; Si 2.91 -0.58 0.15; Si 2.03 2.30 0.14; Hf -2.89 -1.19 -0.33; Hf -1.55 2.78 0.38; Si 1.41 -2.12 -1.99; N 3.13 1.09 -0.32; O 0.19 0.10 3.45; N 2.85 -1.53 -1.29; Hf 1.30 -1.51 2.97"}}}}, "doubts": ["Some of these results are doubtful; see the notes after them."], "notes_on_the_results": {"doubts": ["At charge +4 in cell 1, in r²SCAN, r²SCAN+rVV10, PBEsol and HSE06, a hole lies in the film, or in a new bond between its anions.", "At charge +4 in cell 1, in DD-PBE0, much of the spin lies in the film, away from the guest."]}, "run_times": ["the guest's starting places, by geometry alone, 2 runs: 15 to 21 s each on 4 vCPUs (AMD EPYC 9755).", "relaxations with a learned potential, and not DFT, 28 runs (111 atoms): 4 to 30 s each on one shared H100.", "relaxations at each charge, in r²SCAN at the searches' cutoff, in our DFT code, 2 runs (111 atoms): 231 to 246 s each on one H100.", "single points in r²SCAN, then r²SCAN+rVV10, then PBEsol, with the search for lower states, in our DFT code, 16 runs (110 to 111 atoms): 100 to 533 s each on 8 vCPUs (AMD EPYC, AMD EPYC 9755).", "single points in HSE06, then DD-PBE0, with the search for lower states, in our DFT code, 2 runs (110 atoms): 17 to 23 s each on one H200.", "single points in HSE06, then DD-PBE0, with the search for lower states, in our DFT code, 14 runs (111 atoms): 17 to 59 s each on one H100.", "relaxations of the film with the guest taken out, in r²SCAN at the searches' cutoff, in our DFT code, 2 runs (110 atoms): 1,111 to 1,418 s each on 4 vCPUs (AMD EPYC 9755).", "single points in r²SCAN, with the search for lower states, in our DFT code, 2 runs (110 atoms): 545 to 610 s each on 8 vCPUs (AMD EPYC 9755).", "the free atom in r²SCAN, in our DFT code (1 atoms): 38 s on 8 vCPUs (AMD EPYC).", "the free atom in r²SCAN+rVV10, in our DFT code (1 atoms): 64 s on 8 vCPUs (AMD EPYC).", "the free atom in PBEsol, in our DFT code (1 atoms): 25 s on 8 vCPUs (AMD EPYC).", "the free atom in HSE06, in our DFT code (1 atoms): 30 s on 8 vCPUs (AMD EPYC).", "the free atom in DD-PBE0, in our DFT code (1 atoms): 90 s on 8 vCPUs (Intel Xeon).", "the guest's own crystal, relaxed in r²SCAN, in our DFT code (2 atoms): 23 s on 8 vCPUs (AMD EPYC).", "the guest's own crystal, relaxed in r²SCAN+rVV10, in our DFT code (2 atoms): 21 s on 8 vCPUs (AMD EPYC).", "the guest's own crystal, relaxed in PBEsol, in our DFT code (2 atoms): 15 s on 8 vCPUs (AMD EPYC)."]}